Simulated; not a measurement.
{"formula": "Li2RhF6", "space_group": "P4_2/mnm", "property": "effective masses", "method": {"name": "r²SCAN without spin–orbit coupling or phonons, as the bare bands' conductivity masses, averaged over each edge's carriers at 300 K", "program": "The DFT code and BoltzTraP2 26.3.1", "known_error": "We have no test on magnets or on bands as narrow as its electrons' and holes', whose masses depend strongly on the functional, and whose real carriers often hop as small polarons."}, "notes": ["A carrier's mass is the harmonic mean over directions.", "The distance to the next band is the least at one k-point, among the states within 0.1 eV of the edge.", "A density-of-states mass is that of one band with both spins which would hold as many carriers.", "The moments are held in their order, which a real crystal may have lost at 300 K. Another order, even of nearly the same energy, can halve or double a heavy mass.", "Values are capped at 50 mₑ. A heavier mass is only rough, and the interpolation's noise can make it far too light.", "The remaining notes are on the crystal's structure and ground state.", "r²SCAN can choose the wrong magnetic order, or give one to a crystal that really has none."], "caution": "Some of these results are doubtful; see the notes after them.", "structure": {"cell": {"a": 4.609, "c": 9.041}, "sites": [["Li", "4e", 0, 0, 0.3335], ["Rh", "2a", 0, 0, 0], ["F", "4f", 0.2917, 0.2917, 0], ["F", "8j", 0.3042, 0.3042, 0.3401]], "relaxed_in": "r²SCAN", "starting_structure": "a measured one from the Crystallography Open Database"}, "values": {"electron_mass_mₑ": 12, "electron_masses_by_direction_mₑ": {"in the ab plane": 16, "along c": 7.7}, "electron_density_of_states_mass_mₑ": 7.3, "effective_density_of_conduction_states_at_300_K_per_cm3": 4.9e+20, "conduction_bottom_at": "Γ", "distance_to_the_next_conduction_band_of_its_spin_eV": 0.0, "distance_to_the_conduction_bottom_of_the_other_spin_eV": 2.26, "hole_mass_mₑ": 7.7, "hole_masses_by_direction_mₑ": {"in the ab plane": 5.1, "along c": "over 50"}, "hole_density_of_states_mass_mₑ": 7.2, "effective_density_of_valence_states_at_300_K_per_cm3": 4.8e+20, "valence_top_at": "Z", "distance_to_the_next_valence_band_of_its_spin_eV": 0.0, "distance_to_the_valence_top_of_the_other_spin_eV": 0.36}, "ground_state": {"method": "r²SCAN", "program": "dft", "energy_above_hull_meV_per_atom": 0, "magnetic_order": "ferromagnetic", "kind_of_order_is_decided_in_this_method": false}, "notes_on_the_results": {"notes": ["The valence band comes within 0.02 eV of its top at Γ too.", "Holes, whose edge lies at Z: 5.13 mₑ in the ab plane and 460 along c, with a harmonic mean of 7.65. Their band comes within 0.02 eV of that edge at Γ, where the gap counts as direct. Their density-of-states mass, that of one band with both spins which would hold as many carriers as all their valleys do, is 7.17 mₑ. Two bands of one spin meet at the edge. The other spin's edge lies about 0.36 eV lower.", "The gap of these bands, 0.29 eV, is well under HSE06's, 2.15, so their edges may be other states than the real ones, or have other shapes.", "The remaining notes are on the crystal's structure and ground state.", "The magnetic order is undecided, since the lowest states are too close to rank with confidence.", "The gap depends on the order: in r²SCAN and on the same k-points, another state, with opposed spins and no net moment, has a gap that is 0.16 eV wider.", "Without a U, the gap in r²SCAN of a compound with moments on an open d shell can be several times too narrow.", "The ground state leaves out spin–orbit coupling, which is strong on Rh, and can change or remove the moments, and with them the order and any gap."]}, "run_times": {"this_property": ["r²SCAN single point with band energies, 4 runs (18 atoms, 192 k-points, spin-polarised): from 12 s (bands at 40 k-points) to 26 s (bands at 320 k-points) on 16 vCPUs (AMD EPYC), summing to 75 s.", "BoltzTraP2, band interpolation and Boltzmann transport (18 atoms, 8 bands, 114 irreducible k-points): 4 s on 4 vCPUs (Intel Xeon).", "Together these used 20 vCPU-minutes."]}}